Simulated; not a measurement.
{"formula": "TlInZrBr6", "space_group": "P-31c", "property": "electric field gradients and quadrupole couplings", "method": {"name": "r²SCAN+rVV10", "program": "dft", "known_error": "In our tests on 74 crystals, 83 quadrupole couplings of various elements lay typically 10% from the measured ones, and within 25% four times in five, though small ones can be far off."}, "notes": ["The gradients are for atoms at rest. Vzz is the tensor's principal value of largest size. A coupling is the size of eQVzz/h, for the isotope's tabulated quadrupole moment Q (Stone, IAEA, INDC(NDS)-0833, 2021).", "Spin–orbit coupling is left out, which can move the gradients at and beside Tl and In. In our tests it moved some heavy elements' by next to nothing, and Bi's in Bi₂Se₃ by over half.", "We haven't compared a gradient at Tl with measurement, so the known error doesn't cover it.", "The remaining notes are on the crystal's structure and ground state.", "The gap of a halide in r²SCAN+rVV10 is typically 25 to 35% too narrow, by our tests."], "caution": "Some of these results are doubtful; see the notes after them.", "structure": {"cell": {"a": 7.789, "c": 12.294}, "sites": [["Tl", "2b", 0, 0, 0], ["In", "2c", "1/3", "2/3", 0.25], ["Zr", "2d", "2/3", "1/3", 0.25], ["Br", "12i", 0.0542, 0.392, 0.6268]], "relaxed_in": "r²SCAN+rVV10", "starting_structure": "a calculated one from the Alexandria database"}, "values": {"sites": {"Tl": {"Vzz_1e21_V_per_m2": 4.38, "asymmetry": 0.0}, "In": {"Vzz_1e21_V_per_m2": 2.2, "asymmetry": 0.0, "isotope": "115In", "quadrupole_coupling_size_MHz": 41.0, "highest_NQR_line_MHz": 6.83}, "Zr": {"Vzz_1e21_V_per_m2": 0.35, "asymmetry": 0.0, "isotope": "91Zr", "quadrupole_coupling_size_MHz": 1.5, "highest_NQR_line_MHz": 0.449}, "Br": {"Vzz_1e21_V_per_m2": 12.0, "asymmetry": 0.98, "isotope": "79Br", "quadrupole_coupling_size_MHz": 89.5, "highest_NQR_line_MHz": 51.4}}}, "ground_state": {"method": "r²SCAN+rVV10", "program": "dft", "energy_above_hull_meV_per_atom": 61, "magnetic_order": "none"}, "notes_on_the_results": {"notes": ["By Löwdin's projections, Br's p orbital along the axis of Vzz holds 1.70 electrons, and the two across it 1.82 each on average. These counts move charge from anions to cations, so they compare only between sites with like neighbours, and to about 0.03 electron. In our tests an imbalance of under 0.2 electron followed the gradient poorly.", "Where the asymmetry is near 1, Vzz's sign and axis say little."]}, "run_times": {"this_property": ["r²SCAN+rVV10 single point with electric field gradients (18 atoms, 75 k-points): 22 s on 16 vCPUs (Intel Xeon).", "r²SCAN+rVV10 single point (18 atoms, 75 k-points): 14 s on 16 vCPUs (Intel Xeon).", "Together these used 9.6 vCPU-minutes."]}}